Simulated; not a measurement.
{"material": "amorphous SiO₂/largely crystalline HfO₂ with an oxide layer of 50% Ba and 50% In", "family": "dipole layers between amorphous silica and largely crystalline hafnia", "design": {"dopant": "In", "codopant": "Ba", "share": 50}, "added_cations_1e14_per_cm2": {"Ba": 3.63, "In": 3.63}, "method": "Learned potentials made this structure. NEP89 quenched the two films, and PET-MAD relaxed them, and then, with every mass set to 25 u, melted the middle of the stack at 5000 K, held it at 3200 K for 4.5 ps, cooled it to 1400 K in 9 ps and then to 100 K, and relaxed it. r²SCAN at 500 eV (PAW, Γ point, dipole correction) then relaxed it for up to 12 steps, towards 0.12 eV/Å. Atoms tagged 0 stayed where the potentials put them, and those tagged 2 moved as one body. The undoped stacks' and crystalline oxides' values were calculated beforehand in the DFT code, with the same PAW files. A threshold shift is the vacuum step of a blank, which is the same stack with a layer of HfO₂, less this stack's.", "check_against_measurements": "This method missed its check: for six elements, differences between mean shifts were 0.32 V off, where 0.25 was allowed and predicting no change gives 0.44. That supports a large change's direction, and not its size. The other quantities are unchecked. No measured shift was compared for Ba. No measured shift was compared for In.", "limits": "There is no silicon channel, gate metal or fixed charge, and the layer was put at the interface by hand. The potentials have no explicit long-range electrostatics. PET-MAD's energies favour large dipoles more than r²SCAN's do, so it probably exaggerates differences between layers. The slab's free faces can set its gap. The melt's height is fixed by an assumed volume for each oxide, which the added thickness mostly repeats.", "note": "This is one small glass. Its step scatters from glass to glass by 0.6 to 1.2 V, depending on the layer, so only the mean of many is a prediction. A state's shares are as the DFT code divides it among the atoms, and another division would give other shares.", "zero_of_the_shifts": "The blank only adds HfO₂ to HfO₂, which should shift nothing, yet its vacuum step lies 0.26 ± 0.05 V from that of the stack with no layer, for an unknown cause. So the zero of these shifts is unsure by about that much, and those from the blank were mostly more negative than the measured ones.", "threshold_shift_of_all_cells_V": {"mean": -0.942, "standard_error": 0.076, "cells": 127, "mean_from_the_stack_with_no_layer": -0.672}, "r2SCAN": {"vacuum_step_hafnia_less_silica_eV": -0.517, "slab_gap_eV": 3.14, "highest_filled_state_shares": {"Si": 0.05, "O": 0.94, "Hf": 0.0, "Ba": 0.01, "In": 0.0}, "lowest_empty_state_shares": {"Si": 0.01, "O": 0.54, "Hf": 0.08, "Ba": 0.04, "In": 0.32}, "threshold_shift_V": -1.023, "largest_force_left_eV_per_angstrom": 0.052, "dopants": {"Ba": {"effective_coordination_number": 6.22, "oxygen_bond_angstrom": 2.715, "share_of_its_oxygens_on_Si": 0.52, "share_of_its_oxygens_on_Hf": 0.38}, "In": {"effective_coordination_number": 4.35, "oxygen_bond_angstrom": 2.096, "share_of_its_oxygens_on_Si": 0.06, "share_of_its_oxygens_on_Hf": 0.81}}, "Si_O_Si_bridges": 45, "oxygens_on_one_Si": 6, "O_O_bonds": 0}, "structure_from_the_learned_potentials": {"cell_angstrom": [10.5, 10.5, 30.0], "elements": "Si O Si O O O O Si Si Si O Si Si O O O O O Si O O O Si Si O O Si O O Si Si O Si O O O O O Si O O Si O O O O O Si Si O O O O Si Si O O O O O O Si Si O O O O Si O Si O O O Hf Hf O Hf Hf O Hf Hf O O O O O O O O O Hf Hf Hf O O O O O O O Hf Hf Hf Hf O O O O Hf O O O Hf O O Hf O O O O O Hf O O O O O Hf O O O O Hf O Hf Hf Hf Hf O O O O O Hf Ba O In In Ba Ba In O O O In O O O O O Ba O", "tags": "111110010000110110011101010101100001001110000101001011000001110010111011222111211211211111222111121211121212111112122212112122121112111112111221111111111111111111", "positions_angstrom": [[6.577, 6.652, 10.015], [0.579, 7.635, 13.372], [1.505, 4.388, 10.755], [10.047, 1.743, 11.879], [7.291, 0.295, 10.065], [4.228, 0.771, 6.234], [3.615, 0.023, 8.589], [0.495, 7.019, 10.242], [8.544, 1.323, 6.35], [1.654, 8.799, 6.855], [7.317, 7.693, 6.332], [6.32, 3.353, 6.387], [7.539, 4.218, 11.722], [7.303, 3.215, 10.417], [10.498, 6.438, 8.776], [7.242, 5.647, 11.061], [0.484, 5.574, 11.03], [3.289, 8.769, 6.686], [4.272, 9.977, 7.204], [5.207, 9.858, 11.52], [0.499, 9.936, 12.174], [5.766, 2.627, 15.823], [1.027, 1.058, 6.066], [5.97, 2.905, 9.503], [3.034, 5.487, 8.251], [5.311, 1.74, 10.481], [7.544, 6.204, 6.974], [9.782, 7.858, 10.995], [8.376, 9.32, 8.215], [7.602, 10.019, 13.653], [10.258, 3.117, 12.712], [3.107, 3.1, 7.361], [0.102, 6.146, 7.196], [7.594, 2.522, 5.802], [7.888, 10.376, 5.935], [9.083, 4.086, 12.199], [9.104, 5.886, 6.667], [1.35, 9.315, 8.396], [0.298, 0.591, 11.084], [9.07, 9.775, 18.871], [1.885, 7.709, 10.533], [2.081, 4.222, 7.896], [1.308, 1.248, 7.671], [0.946, 4.78, 6.888], [2.177, 1.953, 5.288], [9.888, 0.054, 9.917], [8.712, 1.345, 7.995], [6.221, 0.6, 11.209], [7.343, 9.203, 6.935], [6.665, 4.953, 6.394], [7.088, 0.713, 12.616], [1.139, 9.95, 5.808], [8.866, 9.13, 13.166], [3.978, 5.396, 9.586], [8.544, 0.18, 9.119], [5.803, 9.532, 7.326], [6.145, 2.661, 7.865], [0.892, 7.412, 6.546], [7.179, 6.339, 8.553], [1.259, 3.523, 12.119], [1.402, 3.679, 9.303], [10.165, 8.528, 12.425], [2.012, 0.276, 8.783], [4.918, 3.121, 5.55], [3.027, 4.988, 10.857], [10.025, 1.533, 5.706], [1.751, 0.775, 10.33], [5.778, 8.377, 12.092], [4.983, 4.151, 9.51], [3.613, 2.255, 6.06], [4.945, 6.65, 9.804], [6.778, 8.034, 10.854], [2.044, 9.595, 22.864], [9.05, 7.923, 23.994], [0.31, 5.487, 22.385], [3.803, 3.534, 21.353], [9.041, 2.574, 21.768], [7.289, 5.738, 17.953], [9.059, 4.497, 22.891], [2.819, 5.691, 16.897], [5.566, 7.71, 20.158], [7.3, 6.678, 24.122], [5.6, 9.66, 19.128], [7.249, 1.028, 21.612], [5.548, 1.531, 23.568], [0.415, 8.889, 20.352], [7.369, 8.861, 20.618], [7.298, 6.274, 20.38], [1.341, 5.158, 15.676], [7.293, 1.04, 17.778], [3.791, 0.196, 23.401], [7.292, 0.195, 23.412], [5.547, 7.932, 23.987], [8.962, 6.946, 18.381], [3.798, 0.942, 21.532], [4.313, 5.672, 15.47], [4.142, 1.209, 17.733], [3.802, 9.118, 24.704], [6.974, 5.683, 15.962], [9.05, 1.527, 23.584], [0.275, 0.376, 19.569], [2.651, 2.586, 18.002], [3.914, 0.187, 19.592], [3.81, 5.49, 22.384], [5.752, 6.991, 18.275], [2.049, 1.531, 23.566], [0.205, 6.244, 20.49], [2.039, 7.024, 22.187], [5.708, 4.351, 14.815], [3.652, 8.818, 20.363], [9.09, 1.577, 19.966], [6.857, 3.976, 18.531], [2.051, 2.592, 21.79], [5.56, 4.504, 22.881], [4.009, 3.981, 17.73], [0.289, 0.193, 23.411], [5.541, 7.024, 22.181], [3.8, 6.676, 24.124], [6.648, 4.125, 13.056], [0.296, 9.113, 24.712], [4.062, 3.453, 13.955], [7.361, 0.256, 19.698], [7.29, 9.116, 24.712], [3.804, 6.29, 20.476], [2.059, 4.501, 22.882], [0.3, 6.672, 24.131], [7.318, 3.559, 21.389], [7.315, 5.488, 22.384], [0.303, 3.563, 21.319], [5.585, 1.716, 19.814], [2.066, 1.803, 19.782], [5.549, 9.596, 22.852], [5.873, 2.457, 17.85], [9.371, 4.625, 17.07], [0.239, 3.34, 16.254], [9.056, 7.87, 20.222], [5.568, 2.599, 21.785], [2.046, 7.927, 23.992], [6.461, 8.833, 13.519], [10.267, 3.016, 14.308], [0.432, 0.951, 21.557], [9.053, 7.02, 22.186], [9.044, 9.591, 22.866], [2.102, 7.564, 20.205], [2.85, 9.244, 12.345], [1.357, 4.088, 17.988], [10.498, 5.45, 18.63], [9.015, 0.199, 16.796], [9.735, 6.962, 15.463], [5.292, 8.233, 15.944], [3.82, 1.78, 15.046], [10.407, 1.642, 17.445], [10.438, 9.312, 16.173], [4.617, 7.413, 12.554], [1.954, 9.516, 16.478], [2.831, 7.646, 16.198], [2.083, 2.336, 16.104], [7.708, 10.42, 15.178], [1.79, 6.701, 18.411], [2.061, 10.126, 18.51], [2.667, 5.736, 13.409], [3.378, 10.293, 15.053]]}, "structure_after_r2SCAN": {"cell_angstrom": [10.5, 10.5, 30.0], "elements": "Si O Si O O O O Si Si Si O Si Si O O O O O Si O O O Si Si O O Si O O Si Si O Si O O O O O Si O O Si O O O O O Si Si O O O O Si Si O O O O O O Si Si O O O O Si O Si O O O Hf Hf O Hf Hf O Hf Hf O O O O O O O O O Hf Hf Hf O O O O O O O Hf Hf Hf Hf O O O O Hf O O O Hf O O Hf O O O O O Hf O O O O O Hf O O O O Hf O Hf Hf Hf Hf O O O O O Hf Ba O In In Ba Ba In O O O In O O O O O Ba O", "tags": "111110010000110110011101010101100001001110000101001011000001110010111011222111211211211111222111121211121212111112122212112122121112111112111221111111111111111111", "positions_angstrom": [[6.557, 6.675, 9.994], [0.545, 7.653, 13.337], [1.52, 4.376, 10.743], [9.993, 1.758, 11.786], [7.277, 0.325, 10.038], [4.228, 0.771, 6.234], [3.615, 0.023, 8.589], [0.511, 7.027, 10.234], [8.544, 1.323, 6.35], [1.654, 8.799, 6.855], [7.317, 7.693, 6.332], [6.32, 3.353, 6.387], [7.545, 4.239, 11.665], [7.329, 3.249, 10.356], [10.498, 6.438, 8.776], [7.205, 5.682, 11.061], [0.532, 5.587, 11.028], [3.289, 8.769, 6.686], [4.272, 9.977, 7.204], [5.164, 9.878, 11.448], [0.478, 9.959, 12.162], [5.765, 2.616, 15.698], [1.027, 1.058, 6.066], [5.977, 2.934, 9.488], [3.034, 5.487, 8.251], [5.306, 1.787, 10.469], [7.544, 6.204, 6.974], [9.781, 7.857, 10.958], [8.376, 9.32, 8.215], [7.556, 10.004, 13.588], [10.224, 3.117, 12.633], [3.107, 3.1, 7.361], [0.102, 6.146, 7.196], [7.594, 2.522, 5.802], [7.888, 10.376, 5.935], [9.1, 4.135, 12.108], [9.104, 5.886, 6.667], [1.35, 9.315, 8.396], [0.285, 0.595, 11.053], [9.06, 9.723, 18.726], [1.892, 7.732, 10.525], [2.081, 4.222, 7.896], [1.308, 1.248, 7.671], [0.946, 4.78, 6.888], [2.177, 1.953, 5.288], [9.89, 0.013, 9.9], [8.712, 1.345, 7.995], [6.19, 0.614, 11.17], [7.343, 9.203, 6.935], [6.665, 4.953, 6.394], [7.039, 0.72, 12.581], [1.139, 9.95, 5.808], [8.816, 9.138, 13.073], [3.983, 5.41, 9.577], [8.544, 0.18, 9.119], [5.803, 9.532, 7.326], [6.145, 2.661, 7.865], [0.892, 7.412, 6.546], [7.179, 6.339, 8.553], [1.247, 3.492, 12.086], [1.395, 3.676, 9.29], [10.143, 8.545, 12.382], [2.012, 0.276, 8.783], [4.918, 3.121, 5.55], [3.048, 4.956, 10.839], [10.025, 1.533, 5.706], [1.744, 0.788, 10.319], [5.735, 8.397, 12.011], [5.014, 4.193, 9.476], [3.613, 2.255, 6.06], [4.93, 6.682, 9.762], [6.765, 8.075, 10.793], [2.044, 9.517, 22.714], [9.05, 7.845, 23.844], [0.311, 5.409, 22.236], [3.805, 3.467, 21.212], [9.043, 2.504, 21.631], [7.291, 5.699, 17.865], [9.06, 4.419, 22.742], [2.804, 5.644, 16.782], [5.548, 7.67, 20.021], [7.301, 6.6, 23.972], [5.59, 9.607, 18.976], [7.241, 0.966, 21.469], [5.549, 1.453, 23.419], [0.419, 8.843, 20.207], [7.363, 8.808, 20.479], [7.32, 6.213, 20.212], [1.307, 5.128, 15.562], [7.29, 1.012, 17.648], [3.792, 0.118, 23.251], [7.293, 0.117, 23.263], [5.548, 7.854, 23.838], [8.98, 6.919, 18.237], [3.8, 0.873, 21.387], [4.306, 5.67, 15.378], [4.13, 1.167, 17.583], [3.803, 9.04, 24.554], [6.972, 5.709, 15.86], [9.051, 1.449, 23.434], [0.272, 0.328, 19.434], [2.619, 2.52, 17.851], [3.9, 0.144, 19.443], [3.811, 5.412, 22.234], [5.732, 6.937, 18.16], [2.05, 1.453, 23.416], [0.217, 6.196, 20.35], [2.039, 6.946, 22.038], [5.696, 4.354, 14.732], [3.635, 8.775, 20.196], [9.083, 1.513, 19.829], [6.824, 3.935, 18.39], [2.053, 2.523, 21.654], [5.561, 4.426, 22.731], [3.977, 3.921, 17.58], [0.29, 0.115, 23.262], [5.541, 6.946, 22.032], [3.801, 6.598, 23.975], [6.674, 4.091, 12.997], [0.296, 9.035, 24.563], [4.051, 3.481, 13.84], [7.348, 0.204, 19.559], [7.29, 9.038, 24.563], [3.8, 6.237, 20.328], [2.06, 4.423, 22.733], [0.301, 6.594, 23.981], [7.318, 3.492, 21.242], [7.316, 5.41, 22.234], [0.302, 3.503, 21.16], [5.578, 1.654, 19.67], [2.076, 1.752, 19.648], [5.55, 9.518, 22.702], [5.858, 2.411, 17.719], [9.339, 4.571, 16.982], [0.206, 3.309, 16.139], [9.052, 7.825, 20.087], [5.568, 2.528, 21.649], [2.047, 7.849, 23.843], [6.412, 8.83, 13.441], [10.176, 2.967, 14.22], [0.43, 0.896, 21.416], [9.054, 6.942, 22.036], [9.044, 9.513, 22.717], [2.101, 7.507, 20.074], [2.831, 9.283, 12.423], [1.355, 4.047, 17.856], [10.5, 5.404, 18.507], [9.018, 0.173, 16.684], [9.668, 6.941, 15.382], [5.301, 8.206, 15.883], [3.811, 1.79, 14.918], [10.411, 1.619, 17.33], [10.428, 9.313, 16.005], [4.583, 7.418, 12.451], [1.936, 9.481, 16.332], [2.817, 7.621, 16.041], [2.052, 2.311, 15.941], [7.66, 10.359, 15.121], [1.783, 6.668, 18.266], [2.049, 10.112, 18.343], [2.629, 5.792, 13.351], [3.354, 10.3, 14.907]]}, "run_times": ["melt and quench of 2 cells with the learned potential PET-MAD, 64 runs (162 atoms): 2,210 to 11,181 s each on 4 vCPUs (AMD EPYC, Intel Xeon).", "r²SCAN relaxation, 127 runs (162 atoms): 112 to 1,257 s each on 16 vCPUs (AMD EPYC, Intel Xeon).", "HSE06 single point, 4 runs (162 atoms): 539 to 985 s each on 16 vCPUs (AMD EPYC, Intel Xeon)."]}